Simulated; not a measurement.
{"formula": "EuInF6", "space_group": "Fm-3m", "property": "Mössbauer parameters", "of": {"nucleus": "151Eu"}, "method": {"name": "r²SCAN", "program": "dft", "known_error": "In our tests its isomer shifts missed 26 measured ones by 1.3 mm/s on average, of a range of 14."}, "notes": ["The parameters are for atoms at rest. Velocities are for the γ ray of 21.54 keV. The coupling is eQVzz, for the ground level's tabulated quadrupole moment Q of +903 mb (Stone, IAEA, INDC(NDS)-0833, 2021).", "The isomer shift is against EuF₃, from the density at the nucleus by a straight line that is fitted to the measured shifts of 26 sites. It spreads the shifts of Eu(II) about half as widely again as they are measured. For Eu(III) it has held only in oxides and a fluoride. Beside Cl and Br, r²SCAN left that ion partly divalent, and its shift 4 mm/s too low. We haven't compared this nucleus's calculated couplings with measured ones.", "Spin–orbit coupling is left out, which can move the gradients at and beside Eu and In. In our tests it moved some heavy elements' by next to nothing, and Bi's in Bi₂Se₃ by over half.", "The gradients are those of the magnetic state, whose order, uneven filling of the orbitals or slight distortion can give a site a gradient or an asymmetry that the structure's symmetry forbids.", "The line was fitted to shifts from −13.6 to +0.8 mm/s, so one outside that range may be further off.", "The remaining notes are on the crystal's structure and ground state.", "r²SCAN puts Eu's filled 4f levels too high, which narrows the gap of a compound of divalent Eu or closes it, and its volume can be 5% too small. It also binds trivalent Eu too weakly, by about 0.6 eV for each Eu atom beyond its usual error, in our test against measurement.", "Beside the open 4f shell of trivalent Ce, Eu or Yb, the gap in r²SCAN usually opens at the 4f levels, and was 4 to 8 times too narrow in our tests on five oxides.", "r²SCAN can choose the wrong magnetic order, or give one to a crystal that really has none."], "caution": "The crystal's structure or ground state is in some doubt; see the notes after the results.", "values": {"sites": {"Eu": {"isomer_shift_mm_per_s": 2.0, "quadrupole_coupling_mm_per_s": null}}}, "structure": {"cell": {"a": 8.604}, "sites": [["Eu", "4a", 0, 0, 0], ["In", "4b", 0.5, 0.5, 0.5], ["F", "24e", 0.2589, 0, 0]], "relaxed_in": "r²SCAN", "starting_structure": "a calculated one from the Alexandria database"}, "ground_state": {"method": "r²SCAN", "program": "dft", "energy_above_hull_meV_per_atom": 68, "magnetic_order": "ferromagnetic", "kind_of_order_is_decided_in_this_method": false}, "notes_on_the_results": {"notes": ["At Eu the calculation gives a quadrupole coupling eQVzz of +2.31 mm/s, from Vzz = +1.84 along ⟨111⟩ and η = 0, with Vzz in 10²¹ V/m².", "No quadrupole coupling is given as a value, since the f shell isn't half full, and this calculation can't be relied on for which of its orbitals are filled.", "No hyperfine field is given, since in our tests at Eu and Gd its contact part was 3 to 8 times the whole measured field.", "The structure's symmetry would allow no gradient at Eu, but the calculated crystal lies slightly off that symmetry, by too little to be shown.", "The remaining notes are on the crystal's structure and ground state.", "Its Eu has a moment of about 6 μB, which marks it as trivalent, or nearly so. The real trivalent ion has no moment in its ground state, since its orbital moment, which is left out here, cancels its spin. r²SCAN also puts its one empty majority-spin 4f level at or just above the Fermi level, which closes any real gap or makes it far too narrow.", "The magnetic order is undecided, since the lowest states are too close to rank with confidence.", "The gap depends on the order: in r²SCAN and on the same k-points, another state, with opposed spins and no net moment, has a gap that is 0.07 eV wider.", "A distortion to a lower symmetry strains the crystal by up to 1.6% and shifts atoms by up to 0.02 Å, which is averaged out in the structure that is given."]}, "run_times": {"this_property": ["r²SCAN single point with electric field gradients (8 atoms, 6×6×6 k-mesh, spin-polarised): 28 s on 4 vCPUs (Intel Xeon)."]}}